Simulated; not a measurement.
{"formula": "MnRh5S8", "space_group": "F-43m", "property": "band gap", "method": {"name": "HSE06, without phonons or spin–orbit coupling", "program": "dft", "known_error": "In our tests on 44 magnetic insulators of 3d metals, HSE06 missed the measured gap, mostly an edge of absorption, by 0.7 eV on average, and was usually too wide."}, "notes": ["The least direct gap is taken within one spin.", "The remaining notes are on the crystal's structure and ground state.", "r²SCAN can choose the wrong magnetic order, or give one to a crystal that really has none."], "caution": "Some of these results are doubtful; see the notes after them.", "structure": {"cell": {"a": 9.928}, "sites": [["Mn", "4a", 0, 0, 0], ["Rh", "4c", 0.25, 0.25, 0.25], ["Rh", "16e", 0.6245, 0.6245, 0.6245], ["S", "16e", 0.3861, 0.3861, 0.3861], ["S", "16e", 0.8634, 0.8634, 0.8634]], "relaxed_in": "r²SCAN", "starting_structure": "a calculated one from the Alexandria database"}, "values": {"band_gap_eV": 0.95, "gap_type": "between opposite spins", "valence_top_at": "W", "conduction_bottom_at": "X", "least_direct_gap_eV": 1.11, "least_direct_gap_at": "W"}, "ground_state": {"method": "r²SCAN", "program": "dft", "energy_above_hull_meV_per_atom": 53, "band_gap_eV": 0.26, "magnetic_order": "ferrimagnetic"}, "notes_on_the_results": {"notes": ["The valence top is in the minority spin, and the conduction bottom in the other.", "HSE06 can hold up moments and open a false gap in a compound of a 4d or 5d metal that is really a metal, as many ruthenates and molybdates are.", "The remaining notes are on the crystal's structure and ground state.", "Calculated moments can open a gap as narrow as this crystal's in one that is really a metal, as r²SCAN's do in TaSe₂, though a real gap may also be wider.", "The ground state leaves out spin–orbit coupling, which is strong on Rh, and can change or remove the moments, and with them the order and any gap."]}, "run_times": {"this_property": ["HSE06 single point with band energies, 2 runs (14 atoms, 3×3×3 k-mesh, bands at 4 k-points, spin-polarised): 38 to 56 s each on 16 vCPUs (AMD EPYC).", "PBEsol+U single point, 2 runs (14 atoms, 2×2×2 k-mesh, spin-polarised): 6 to 7 s each on 4 vCPUs (AMD EPYC).", "PBEsol+U search for the lowest filling of the orbitals (14 atoms, 2×2×2 k-mesh, spin-polarised, light settings): 5 s on 4 vCPUs (AMD EPYC).", "Together these used 26 vCPU-minutes."]}}